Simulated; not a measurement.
{"formula": "TlFe(CO3)2", "space_group": "R-3", "property": "refractive index and optical absorption", "method": {"name": "r²SCAN+U by independent particles, moved to HSE06's gap, without excitons, local fields, phonons or spin–orbit coupling", "program": "dft", "known_error": "We have no test on magnets, and in our tests on 54 other crystals with direct gaps over 1.2 eV, it missed the refractive index measured below the gap by 3% on average."}, "notes": ["In a magnet one shift for all transitions is crude, and those within an ion's own shell, which colour many such crystals, are missing. Its magnetic order, with its orbitals, has less symmetry than the given structure, and so adds to any difference between polarisations. Domains, or warmth, would average that part out. If p, d or f levels of Tl form a band edge, spin–orbit coupling mixes them, which can brighten a weak or forbidden transition, though not one that parity forbids.", "The onsets share the error of HSE06's gap. In our tests on 44 magnetic insulators of 3d metals, HSE06 missed the measured gap, mostly an edge of absorption, by 0.7 eV on average, and was usually too wide.", "The remaining notes are on the crystal's structure and ground state.", "A non-collinear magnetic order, of which none was calculated, may be lower.", "In our tests on oxides, the gap in r²SCAN with a U missed measured ones by 0.5 eV on average, and was about as often too wide as too narrow.", "r²SCAN+U can choose the wrong magnetic order, or give one to a crystal that really has none."], "caution": "Some of these results are doubtful; see the notes after them.", "values": {"refractive_index_at_long_wavelengths": 1.91, "electronic_permittivity": 3.64, "refractive_index_at_589_nm": 1.98, "refractive_index_at_589_nm_by_polarisation": {"across c": 2.05, "along c": 1.83}, "birefringence_at_long_wavelengths": 0.201, "birefringence_at_589_nm": 0.226, "abbe_number": 14, "onset_of_direct_absorption_at_1_per_μm_eV": 3.31, "onset_above_band_gap_eV": 0.15, "onset_of_direct_absorption_at_10_per_μm_eV": 3.41, "direct_absorption_at_589_nm_per_μm": 0, "efficiency_of_an_ideal_solar_cell_0.5_μm_thick_by_direct_absorption_percent": 2.1}, "structure": {"cell": {"a": 4.849, "c": 19.102}, "sites": [["Tl", "3a", 0, 0, 0], ["Fe", "3b", 0, 0, 0.5], ["C", "6c", 0, 0, 0.2256], ["O", "18f", 0.0453, 0.4341, 0.8941]], "relaxed_in": "r²SCAN+U (U = 2.5 eV on Fe)", "starting_structure": "a guess, made by putting other elements into another crystal's structure, and relaxing or resizing it with learned potentials"}, "ground_state": {"method": "r²SCAN+U", "program": "dft", "energy_above_hull_meV_per_atom": 0, "magnetic_order": "antiferromagnetic"}, "notes_on_the_results": {"notes": ["Every transition is moved up by 0.90 eV, which makes the least direct gap 3.29 eV, as in HSE06. The band gap in HSE06 is 3.16 eV, and without phonons nothing is absorbed between the two.", "The transition across r²SCAN+U's least direct gap is weak: its Kane energy 2|p|²/m is 0.08 eV, as a mean over polarisations (0.12 across c and 0.00 along c). No transition at that point up to 3.0 eV higher has a mean Kane energy of 1 eV.", "The polarisations' onsets lie close together: their spread, from where one reaches 1 per μm to where all do, is 0.07 eV.", "Up to 10 eV, the mean ε₂, smoothed by 0.1 eV, has peaks of 2.1 at 3.7 eV, 1.9 at 4.8 eV, 3.0 at 6.0 eV and 4.5 at 8.8 eV.", "Sunlight (AM1.5G) offers 1.2 mA/cm² above the band gap of 3.16 eV, of which a film 500 nm thick on a mirror, with no reflection at its front, absorbs 0.8 by direct transitions. With only the radiative loss of a perfect absorber with that gap, a film's efficiency would be 2.1%.", "The order of its spins splits polarisations that the given structure makes alike, so the spread of the onsets is unsure, and the birefringence may owe something to that order."]}, "run_times": {"this_property": ["HSE06 single point with band energies (20 atoms, 40 k-points, bands at 8 k-points, spin-polarised): 63 s on 16 vCPUs (AMD EPYC).", "r²SCAN+U single point with independent-particle optics (20 atoms, 196 k-points, 141 bands, k·p interpolation between the k-points, spin-polarised): 1.7 min on 16 vCPUs (AMD EPYC).", "r²SCAN+U single point with independent-particle optics (20 atoms, 196 k-points, 1 k-point for the optics, 39 empty bands, spin-polarised): 45 s on 16 vCPUs (AMD EPYC).", "Together these used 56 vCPU-minutes."]}}